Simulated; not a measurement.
{"formula": "TaMoCo6", "space_group": "P-6m2", "property": "relaxed structure and formation energy", "method": {"name": "r²SCAN", "program": "dft", "known_error": "On magnetic metals in our tests, it missed measured formation enthalpies by 0.08 eV per atom and volumes by 2% on average. Its competing phases and elements may have used any of our builds. Put on one zero, their energies agreed within 0.13 meV per atom in nine of ten, but about one magnetic run in fifty ended in another state."}, "notes": ["A learned potential took the relaxation's first steps, and DFT finished it. No distortion of lower symmetry was looked for, except any that an order of spins or orbitals brings, so the crystal may be unstable against one.", "The values with spin–orbit coupling rest on a further run, with no atom moved and the spins started along c. All the others leave it out.", "The hull is built from a list of measured and predicted phases of these elements, in the same method. Most of those were relaxed by a learned potential and then loosely by DFT, which in a few left the potential's cell as it was.", "In our tests the cohesive energies of 22 transition metals missed by 0.4 eV per atom on average, and a compound carries its elements' errors in proportion.", "The states at the Fermi level are averaged over about 0.1 eV.", "A label such as Co1 counts that element's sites, in the structure's order.", "The formation energy is relative to bcc Ta, bcc Mo and ferromagnetic fcc Co (lower in r²SCAN than its usual form).", "The relaxed crystal is itself among the listed phases, one from the Materials Project.", "r²SCAN puts the magnetic metals Cr, Fe and Co too low in energy beside many of their compounds, so one that has been made can seem unstable, most of all where that element is among its competing phases. In our tests, the formation energies of CoSb, Co₂P, Zr₂Co, HfCo₂, FeGe, FeSi and Cr₃Si lay about 0.1 to 0.2 eV per atom above measured ones, but those of Pt's alloys with Cr or Fe (CrPt₃, FePt, FePt₃ and Fe₃Pt) lay about as far below.", "A non-collinear magnetic order, of which none was calculated, may be lower.", "r²SCAN can give a metal moments that are too large, or that the real one lacks, and can choose the wrong order."], "caution": "Some of these results are doubtful; see the notes after them.", "values": {"formation_energy_eV_per_atom": 0.013, "energy_above_hull_meV_per_atom": 73, "cohesive_energy_eV_per_atom": 5.23, "band_gap_eV": 0.0, "states_at_fermi_level_per_eV_per_atom": 0.57, "unenhanced_sommerfeld_coefficient_mJ_per_K2_per_mol_of_atoms": 1.33, "density_g_per_cm3": 11.12, "volume_Å3_per_atom": 11.76, "magnetic_order": "antiferromagnetic", "kind_of_order_is_decided_in_this_method": true, "net_moment_μB_per_formula_unit": 0.0, "formation_energy_with_spin_orbit_eV_per_atom": 0.01, "band_gap_with_spin_orbit_eV": 0.0, "states_at_fermi_level_with_spin_orbit_per_eV_per_atom": 0.57, "dimensions_of_bonding": 3, "is_polar": false, "nearest_neighbours_Å": {"Co–Co": 2.44, "Mo–Co": 2.55, "Ta–Co": 2.55}, "neighbours": {"Ta": "12 Co (6 at 2.55 and 6 at 2.59 Å) [anticuboctahedron]", "Mo": "12 Co (6 at 2.55 and 6 at 2.57 Å) [anticuboctahedron]", "Co1": "8 Co (2 at 2.49, 4 at 2.53 and 2 at 2.61 Å), 2 Ta at 2.55 Å and 2 Mo at 2.57 Å [anticuboctahedron]", "Co2": "8 Co (2 at 2.44, 4 at 2.53 and 2 at 2.67 Å), 2 Mo at 2.55 Å and 2 Ta at 2.59 Å [anticuboctahedron]"}, "shortest_distances_of_other_pairs_Å": {"Ta–Mo": 3.61}, "lowest_mixture_of_other_formulas": [{"formula": "Co", "share_of_atoms": 0.688}, {"formula": "TaMo2", "space_group": "I4/mmm", "share_of_atoms": 0.188, "formation_energy_eV_per_atom": -0.182, "structure_is_from": "OQMD"}, {"formula": "TaCo", "space_group": "Pm-3m", "share_of_atoms": 0.125, "formation_energy_eV_per_atom": -0.207, "structure_is_from": "the Materials Project"}], "energy_above_that_mixture_meV_per_atom": 73}, "structure": {"cell": {"a": 5.104, "c": 4.172}, "sites": [["Ta", "1a", 0, 0, 0], ["Mo", "1d", "1/3", "2/3", 0.5], ["Co", "3j", 0.5037, 0.4963, 0], ["Co", "3k", 0.8259, 0.1741, 0.5]], "relaxed_in": "r²SCAN", "before_relaxation": {"source": "a calculated one from the Materials Project", "space_group": "P-6m2", "cell": {"a": 5.099, "c": 4.099}, "sites": [["Ta", "1a", 0, 0, 0], ["Mo", "1d", "1/3", "2/3", 0.5], ["Co", "3j", 0.5044, 0.4956, 0], ["Co", "3k", 0.8254, 0.1746, 0.5]]}}, "notes_on_the_results": {"notes": ["Learned potentials relaxed some other structures of this formula and put them higher, and DFT didn't calculate them, so one may still be lower. The nearest is in space group Pmm2, and is estimated to lie about 30 meV per atom higher.", "In its magnetic order, a distortion shifts atoms by up to 0.04 Å, which is averaged out in the structure that is given."]}, "run_times": {"relaxation_and_ground_state": ["r²SCAN single point, 9 runs (8 atoms, spin-polarised): from 45 s to 7.7 min (both of those: 640 k-points, light settings) on 4 vCPUs (Intel Xeon), summing to 37 min.", "r²SCAN single point, 14 runs (spin-polarised, light settings): from 24 s to 4.1 min (both of those: 8 atoms, 640 k-points) on 16 vCPUs, summing to 32 min.", "r²SCAN single point, 2 runs (8 atoms, 640 k-points, spin-polarised, light settings): 11 to 86 s each on one H100 GPU.", "r²SCAN relaxation, 2 runs (8 atoms, 576 k-points, spin-polarised, 5 steps): 21 to 30 s each on 4 vCPUs.", "r²SCAN relaxation (16 atoms, 210 k-points, spin-polarised, 6 steps): 45 s on 16 vCPUs (AMD EPYC).", "r²SCAN single point, 7 runs (8 atoms): from 14 s to 39 s (both of those: 640 k-points, spin-polarised, light settings) on 4 vCPUs, summing to 2.9 min.", "r²SCAN single point, 9 runs (spin-polarised): from 11 s to 53 s (both of those: 16 atoms, 320 k-points, light settings) on 16 vCPUs, summing to 4.0 min.", "r²SCAN single point, with its SCF unconverged, 9 runs (8 atoms, 640 k-points, spin-polarised, light settings): 6.0 to 16 min each on 4 vCPUs, summing to 89 min.", "r²SCAN single point with band energies (16 atoms, 600 k-points, bands at 240 k-points, spin-polarised): 2.2 min on 16 vCPUs (AMD EPYC).", "r²SCAN single point with density of states (16 atoms, 108 k-points, 864-point k-mesh for the density of states, spin-polarised): 1.9 min on 4 vCPUs (Intel Xeon 6975P-C).", "r²SCAN+SOC single point with density of states (16 atoms, 108 k-points, 864-point k-mesh for the density of states): 16 min on 16 vCPUs (AMD EPYC).", "Together these used 23 vCPU-hours and 97 s of an H100."]}}